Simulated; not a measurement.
{"formula": "Cu2AgAu3", "space_group": "P4/mmm", "property": "relaxed structure and formation energy", "method": {"name": "r²SCAN", "program": "dft", "known_error": "On alloys and other crystals with few anions or none in our tests, it missed measured formation enthalpies by 0.05 eV per atom and volumes by 1.5% on average. Its competing phases and elements may have used any of our builds. Put on one zero, their energies agreed within 0.13 meV per atom in nine of ten, but about one magnetic run in fifty ended in another state."}, "notes": ["The values with spin–orbit coupling rest on a further run, with no atom moved. All the others leave it out.", "The hull is built from a list of measured and predicted phases of these elements, in the same method. Most of those were relaxed by a learned potential and then loosely by DFT, which in a few left the potential's cell as it was.", "In our tests the cohesive energies of 22 transition metals missed by 0.4 eV per atom on average, and a compound carries its elements' errors in proportion.", "The states at the Fermi level are averaged over about 0.1 eV.", "A label such as Au1 counts that element's sites, in the structure's order.", "The formation energy is relative to fcc Cu, fcc Ag and fcc Au.", "Our list of phases has no other structure of this formula, so none was compared."], "structure": {"cell": {"a": 2.878, "c": 11.208}, "sites": [["Cu", "2g", 0, 0, 0.3432], ["Ag", "1a", 0, 0, 0], ["Au", "1d", 0.5, 0.5, 0.5], ["Au", "2h", 0.5, 0.5, 0.1876]], "relaxed_in": "r²SCAN", "before_relaxation": {"source": "a calculated one from the Alexandria database", "space_group": "P4/mmm", "cell": {"a": 3.045, "c": 10.408}, "sites": [["Cu", "2g", 0, 0, 0.3437], ["Ag", "1a", 0, 0, 0], ["Au", "1d", 0.5, 0.5, 0.5], ["Au", "2h", 0.5, 0.5, 0.1898]]}}, "values": {"formation_energy_eV_per_atom": -0.064, "energy_above_hull_meV_per_atom": 0, "cohesive_energy_eV_per_atom": 3.55, "band_gap_eV": 0.0, "states_at_fermi_level_per_eV_per_atom": 0.27, "unenhanced_sommerfeld_coefficient_mJ_per_K2_per_mol_of_atoms": 0.63, "density_g_per_cm3": 14.77, "volume_Å3_per_atom": 15.47, "magnetic_order": "none", "formation_energy_with_spin_orbit_eV_per_atom": -0.072, "band_gap_with_spin_orbit_eV": 0.0, "states_at_fermi_level_with_spin_orbit_per_eV_per_atom": 0.28, "dimensions_of_bonding": 3, "is_polar": false, "nearest_neighbours_Å": {"Cu–Au": 2.68, "Ag–Ag": 2.88}, "neighbours": {"Cu": "8 Au (4 at 2.68 and 4 at 2.69 Å) and 4 Cu at 2.88 Å [cuboctahedron]", "Ag": "4 Ag at 2.88 Å and 8 Au at 2.93 Å [cuboctahedron]", "Au1": "8 Cu at 2.69 Å and 4 Au at 2.88 Å [cuboctahedron]", "Au2": "4 Cu at 2.68 Å, 4 Au at 2.88 Å and 4 Ag at 2.93 Å [cuboctahedron]"}, "shortest_distances_of_other_pairs_Å": {"Cu–Ag": 3.85}, "lowest_mixture_of_other_formulas": [{"formula": "Cu4AgAu5", "space_group": "P4/mmm", "share_of_atoms": 0.556, "formation_energy_eV_per_atom": -0.061, "structure_is_from": "Alexandria"}, {"formula": "CuAgAu2", "space_group": "P4/mmm", "share_of_atoms": 0.444, "formation_energy_eV_per_atom": -0.069, "structure_is_from": "Alexandria"}], "energy_above_that_mixture_meV_per_atom": 0}, "notes_on_the_results": {"notes": ["DFT reaches this structure both by itself and after a learned potential has taken the relaxation's first steps. No distortion of lower symmetry was looked for, except any that an order of spins or orbitals brings, so the crystal may be unstable against one.", "No lower state came from starting with parallel spins."]}, "run_times": {"relaxation_and_ground_state": ["The learned potential PET-MAD, first guess at the structure, which DFT may not use (6 atoms): 12 s on 4 vCPUs (AMD EPYC).", "r²SCAN single point, 6 runs (6 atoms): from 5 s (324 k-points, light settings) to 14 s (864 k-points) on 4 vCPUs (AMD EPYC), summing to 64 s.", "r²SCAN relaxation, 3 runs (6 atoms): from 9 s (196 k-points, 3 steps) to 22 s (392 k-points, 7 steps) on 4 vCPUs (AMD EPYC), summing to 46 s.", "r²SCAN relaxation (6 atoms, 864 k-points, 5 steps): 11 s on 16 vCPUs (AMD EPYC).", "r²SCAN single point with band energies (6 atoms, 484 k-points, bands at 207 k-points): 22 s on 4 vCPUs (AMD EPYC).", "r²SCAN single point with density of states (6 atoms, 200 k-points, 1,600-point k-mesh for the density of states): 15 s on 4 vCPUs (AMD EPYC).", "r²SCAN+SOC single point with density of states (6 atoms, 200 k-points, 1,600-point k-mesh for the density of states): 21 s on 16 vCPUs (AMD EPYC).", "Together these used 19 vCPU-minutes."]}}